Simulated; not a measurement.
{"material": "amorphous SiO₂/largely crystalline HfO₂ with an oxide layer of 75% Mg and 25% Ca", "family": "dipole layers between amorphous silica and largely crystalline hafnia", "design": {"dopant": "Mg", "codopant": "Ca", "share": 25}, "added_cations_1e14_per_cm2": {"Ca": 1.81, "Mg": 5.44}, "method": "Learned potentials made this structure. NEP89 quenched the two films, and PET-MAD relaxed them, and then, with every mass set to 25 u, melted the middle of the stack at 5000 K, held it at 3200 K for 4.5 ps, cooled it to 1400 K in 9 ps and then to 100 K, and relaxed it. r²SCAN at 500 eV (PAW, Γ point, dipole correction) then relaxed it for up to 12 steps, towards 0.12 eV/Å. Atoms tagged 0 stayed where the potentials put them, and those tagged 2 moved as one body. The undoped stacks' and crystalline oxides' values were calculated beforehand in the DFT code, with the same PAW files. A threshold shift is the vacuum step of a blank, which is the same stack with a layer of HfO₂, less this stack's.", "check_against_measurements": "This method missed its check: for six elements, differences between mean shifts were 0.32 V off, where 0.25 was allowed and predicting no change gives 0.44. That supports a large change's direction, and not its size. The other quantities are unchecked. No measured shift was compared for Ca.", "limits": "There is no silicon channel, gate metal or fixed charge, and the layer was put at the interface by hand. The potentials have no explicit long-range electrostatics. PET-MAD's energies favour large dipoles more than r²SCAN's do, so it probably exaggerates differences between layers. The slab's free faces can set its gap. The melt's height is fixed by an assumed volume for each oxide, which the added thickness mostly repeats.", "note": "This is one small glass. Its step scatters from glass to glass by 0.6 to 1.2 V, depending on the layer, so only the mean of many is a prediction. A state's shares are as the DFT code divides it among the atoms, and another division would give other shares.", "zero_of_the_shifts": "The blank only adds HfO₂ to HfO₂, which should shift nothing, yet its vacuum step lies 0.26 ± 0.05 V from that of the stack with no layer, for an unknown cause. So the zero of these shifts is unsure by about that much, and those from the blank were mostly more negative than the measured ones.", "threshold_shift_of_all_cells_V": {"mean": -0.391, "standard_error": 0.074, "cells": 128, "mean_from_the_stack_with_no_layer": -0.126}, "r2SCAN": {"vacuum_step_hafnia_less_silica_eV": 0.304, "slab_gap_eV": 3.851, "highest_filled_state_shares": {"O": 0.93, "Si": 0.0, "Hf": 0.05, "Mg": 0.01, "Ca": 0.01}, "lowest_empty_state_shares": {"O": 0.64, "Si": 0.28, "Hf": 0.0, "Mg": 0.08, "Ca": 0.0}, "threshold_shift_V": -1.721, "largest_force_left_eV_per_angstrom": 0.1, "dopants": {"Ca": {"effective_coordination_number": 4.44, "oxygen_bond_angstrom": 2.348, "share_of_its_oxygens_on_Si": 0.7, "share_of_its_oxygens_on_Hf": 0.5}, "Mg": {"effective_coordination_number": 4.22, "oxygen_bond_angstrom": 2.028, "share_of_its_oxygens_on_Si": 0.7, "share_of_its_oxygens_on_Hf": 0.35}}, "Si_O_Si_bridges": 39, "oxygens_on_one_Si": 18, "O_O_bonds": 0}, "structure_from_the_learned_potentials": {"cell_angstrom": [10.5, 10.5, 28.0], "elements": "O O O O O O Si O O O O O Si Si O O Si O O Si O O Si Si O O O Si O Si Si O O O O O Si O O O Si O O Si Si Si O Si Si Si Si Si O O Si Si O O O O O Si O O Si O O O O O O O Hf O Hf Hf O Hf Hf Hf O Hf O O O O O O O Hf Hf O Hf Hf O O O O Hf O O O Hf O O O O Hf O O O O O Hf O O O Hf Hf Hf O Hf O O O Hf Hf O O O O O O O O O O Hf Hf O O O Hf O O Mg O Mg Mg O Mg Ca O O Mg Mg O Ca O O", "tags": "1101110100001111010000111111010101100110101000101111100111111001100000012111212122221221212121112122112121121112211121111222212211221222212111221111111111111111", "positions_angstrom": [[8.363, 1.625, 11.704], [5.055, 8.536, 12.0], [5.738, 10.232, 6.161], [1.825, 6.606, 11.908], [9.419, 6.612, 11.69], [4.499, 2.522, 9.658], [6.43, 6.566, 7.39], [1.698, 4.223, 10.729], [1.25, 0.537, 7.274], [0.655, 1.933, 5.154], [3.642, 8.702, 6.599], [6.142, 5.999, 8.911], [6.523, 8.711, 12.756], [4.609, 6.043, 9.559], [10.055, 1.353, 8.948], [1.848, 5.754, 15.519], [0.728, 7.141, 7.79], [2.216, 1.741, 9.353], [9.621, 7.134, 5.244], [8.644, 1.46, 8.129], [10.139, 5.967, 7.548], [3.02, 0.403, 5.481], [1.716, 4.919, 12.136], [9.348, 8.168, 12.156], [4.618, 5.772, 11.123], [6.478, 10.254, 13.382], [0.097, 8.751, 11.264], [9.356, 5.066, 12.168], [0.461, 9.756, 5.049], [6.499, 3.42, 15.562], [0.999, 1.764, 8.311], [4.1, 4.79, 8.693], [2.16, 6.698, 7.138], [1.018, 7.245, 9.368], [6.508, 3.571, 11.039], [4.944, 6.432, 6.675], [1.363, 0.512, 5.658], [7.752, 2.511, 9.091], [4.792, 2.082, 13.208], [7.773, 0.113, 7.902], [3.811, 1.126, 9.425], [8.379, 9.39, 5.732], [6.209, 4.862, 14.746], [7.14, 9.61, 6.789], [4.124, 10.233, 6.539], [3.674, 7.267, 7.31], [8.424, 6.361, 15.463], [10.28, 2.947, 6.139], [1.339, 7.791, 10.848], [7.384, 5.975, 14.315], [3.764, 9.532, 11.658], [7.954, 2.862, 10.839], [8.13, 5.041, 13.208], [0.056, 8.493, 7.195], [9.87, 8.713, 5.742], [2.589, 7.177, 15.485], [9.587, 8.657, 13.641], [3.159, 10.116, 12.994], [3.072, 4.596, 13.016], [9.055, 4.088, 10.917], [6.993, 2.105, 14.609], [9.252, 5.818, 6.192], [8.962, 2.128, 6.677], [2.674, 8.685, 10.842], [5.728, 1.123, 14.061], [9.746, 4.379, 5.548], [3.961, 7.389, 8.905], [6.796, 8.162, 7.453], [7.65, 5.815, 6.597], [4.055, 0.388, 8.032], [0.745, 3.134, 7.454], [4.208, 0.177, 10.627], [5.107, 6.728, 21.421], [8.677, 6.967, 19.264], [4.927, 0.81, 17.365], [8.643, 5.722, 17.454], [5.106, 2.844, 22.894], [6.81, 8.123, 18.85], [3.356, 4.14, 22.524], [1.541, 0.62, 17.62], [1.607, 2.844, 22.897], [6.858, 9.391, 22.522], [10.357, 0.361, 21.136], [6.856, 2.89, 20.94], [3.262, 9.924, 17.081], [5.109, 8.096, 22.892], [5.106, 0.036, 22.946], [3.749, 7.492, 14.432], [3.355, 2.889, 20.94], [1.526, 5.665, 17.643], [3.357, 9.39, 22.522], [8.415, 9.392, 18.613], [6.854, 4.14, 22.524], [10.312, 3.15, 18.847], [0.037, 9.737, 17.266], [3.329, 4.695, 17.371], [3.357, 0.362, 21.133], [1.698, 9.55, 19.07], [8.605, 6.726, 21.422], [10.36, 8.141, 20.936], [4.877, 0.36, 15.264], [8.659, 1.735, 19.306], [10.357, 9.388, 22.523], [1.494, 1.732, 19.324], [3.358, 5.613, 21.135], [6.891, 1.324, 17.438], [5.044, 1.728, 19.249], [1.606, 6.726, 21.42], [10.334, 1.812, 17.296], [10.296, 7.121, 17.233], [8.521, 4.286, 19.013], [8.607, 8.095, 22.893], [8.606, 0.037, 22.951], [6.946, 2.992, 18.782], [6.752, 6.668, 17.501], [10.377, 4.55, 17.289], [10.358, 2.888, 20.942], [8.764, 0.466, 17.369], [10.384, 8.391, 18.812], [3.466, 3.307, 18.886], [3.184, 1.962, 17.411], [5.108, 1.477, 21.422], [3.358, 8.139, 20.938], [1.606, 5.286, 22.948], [5.106, 5.286, 22.949], [2.912, 10.0, 14.952], [1.606, 1.476, 21.424], [8.608, 2.845, 22.897], [3.181, 7.256, 17.078], [1.594, 4.249, 19.133], [8.603, 5.286, 22.95], [6.855, 5.612, 21.135], [1.606, 7.018, 19.223], [6.86, 8.141, 20.937], [1.606, 8.094, 22.891], [6.859, 0.364, 21.134], [1.608, 0.036, 22.95], [3.395, 8.485, 18.727], [10.356, 4.14, 22.526], [7.83, 8.741, 11.772], [4.941, 7.096, 19.315], [5.334, 4.223, 18.916], [8.609, 1.478, 21.425], [10.354, 5.612, 21.136], [5.108, 2.894, 16.151], [3.857, 6.602, 12.725], [0.278, 4.677, 12.878], [9.973, 8.541, 15.57], [4.838, 3.661, 12.076], [8.609, 10.193, 15.618], [2.823, 3.679, 9.418], [8.787, 0.501, 13.564], [6.66, 7.334, 13.656], [5.317, 9.493, 18.407], [4.979, 5.785, 17.78], [5.938, 3.708, 9.178], [1.573, 8.464, 15.29], [3.028, 3.423, 15.338], [1.806, 0.973, 15.412], [7.497, 3.867, 16.772]]}, "structure_after_r2SCAN": {"cell_angstrom": [10.5, 10.5, 28.0], "elements": "O O O O O O Si O O O O O Si Si O O Si O O Si O O Si Si O O O Si O Si Si O O O O O Si O O O Si O O Si Si Si O Si Si Si Si Si O O Si Si O O O O O Si O O Si O O O O O O O Hf O Hf Hf O Hf Hf Hf O Hf O O O O O O O Hf Hf O Hf Hf O O O O Hf O O O Hf O O O O Hf O O O O O Hf O O O Hf Hf Hf O Hf O O O Hf Hf O O O O O O O O O O Hf Hf O O O Hf O O Mg O Mg Mg O Mg Ca O O Mg Mg O Ca O O", "tags": "1101110100001111010000111111010101100110101000101111100111111001100000012111212122221221212121112122112121121112211121111222212211221222212111221111111111111111", "positions_angstrom": [[8.255, 1.69, 11.656], [4.627, 8.626, 11.939], [5.738, 10.232, 6.161], [1.686, 6.92, 11.862], [9.12, 6.751, 11.485], [4.534, 2.543, 9.431], [6.43, 6.566, 7.39], [1.69, 4.461, 10.748], [1.25, 0.537, 7.274], [0.655, 1.933, 5.154], [3.642, 8.702, 6.599], [6.142, 5.999, 8.911], [6.155, 8.812, 12.577], [4.609, 6.082, 9.62], [10.053, 1.344, 8.943], [1.238, 5.994, 15.378], [0.728, 7.141, 7.79], [2.203, 1.782, 9.368], [9.621, 7.134, 5.244], [8.644, 1.46, 8.129], [10.139, 5.967, 7.548], [3.02, 0.403, 5.481], [1.606, 5.236, 12.112], [8.979, 8.3, 11.97], [4.624, 5.885, 11.201], [6.095, 10.324, 13.253], [-0.212, 8.894, 11.164], [9.198, 5.233, 12.04], [0.461, 9.756, 5.049], [5.94, 3.54, 15.351], [0.999, 1.764, 8.311], [4.056, 4.847, 8.778], [2.16, 6.698, 7.138], [0.888, 7.286, 9.365], [6.457, 3.661, 10.975], [4.944, 6.432, 6.675], [1.363, 0.512, 5.658], [7.75, 2.539, 9.053], [4.539, 2.182, 12.908], [7.773, 0.113, 7.902], [3.806, 1.173, 9.382], [8.379, 9.39, 5.732], [5.813, 4.844, 14.238], [7.14, 9.61, 6.789], [4.124, 10.233, 6.539], [3.674, 7.267, 7.31], [7.803, 6.503, 15.329], [10.28, 2.947, 6.139], [1.105, 8.017, 10.774], [7.0, 6.038, 14.056], [3.421, 9.707, 11.551], [7.89, 2.929, 10.779], [7.968, 5.182, 13.083], [0.056, 8.493, 7.195], [9.87, 8.713, 5.742], [1.998, 7.406, 15.369], [9.075, 8.768, 13.485], [2.711, 10.275, 12.839], [2.879, 4.961, 13.105], [8.996, 4.149, 10.862], [6.525, 2.181, 14.536], [9.252, 5.818, 6.192], [8.962, 2.128, 6.677], [2.335, 9.039, 10.575], [5.294, 1.201, 13.895], [9.746, 4.379, 5.548], [3.961, 7.389, 8.905], [6.796, 8.162, 7.453], [7.65, 5.815, 6.597], [4.055, 0.388, 8.032], [0.745, 3.134, 7.454], [4.16, 0.296, 10.645], [4.414, 6.979, 21.265], [7.996, 7.206, 19.107], [4.273, 1.036, 17.193], [7.964, 5.947, 17.329], [4.413, 3.095, 22.738], [6.142, 8.36, 18.697], [2.663, 4.391, 22.368], [0.886, 0.842, 17.427], [0.914, 3.095, 22.741], [6.165, 9.642, 22.366], [9.664, 0.612, 20.98], [6.164, 3.141, 20.784], [2.634, 10.157, 16.909], [4.416, 8.347, 22.736], [4.413, 0.287, 22.79], [3.255, 7.766, 14.441], [2.662, 3.14, 20.783], [0.847, 5.909, 17.515], [2.664, 9.641, 22.366], [7.747, 9.633, 18.485], [6.161, 4.391, 22.368], [9.637, 3.369, 18.682], [-0.615, 9.96, 17.132], [2.665, 4.934, 17.241], [2.664, 0.613, 20.976], [1.052, 9.802, 18.905], [7.912, 6.977, 21.266], [9.667, 8.392, 20.78], [4.347, 0.523, 15.075], [7.985, 1.965, 19.141], [9.664, 9.639, 22.367], [0.845, 1.982, 19.133], [2.665, 5.864, 20.979], [6.228, 1.567, 17.266], [4.343, 1.941, 19.07], [0.913, 6.977, 21.264], [9.658, 2.025, 17.123], [9.626, 7.351, 17.087], [7.829, 4.511, 18.852], [7.914, 8.346, 22.737], [7.913, 0.288, 22.795], [6.269, 3.218, 18.637], [6.079, 6.901, 17.344], [9.702, 4.781, 17.15], [9.665, 3.139, 20.786], [8.092, 0.666, 17.216], [9.722, 8.626, 18.674], [2.763, 3.51, 18.724], [2.532, 2.209, 17.187], [4.415, 1.728, 21.266], [2.665, 8.39, 20.781], [0.913, 5.537, 22.791], [4.413, 5.537, 22.793], [2.345, 10.184, 14.79], [0.914, 1.727, 21.268], [7.915, 3.096, 22.741], [2.481, 7.494, 16.987], [0.913, 4.492, 18.982], [7.91, 5.537, 22.794], [6.162, 5.863, 20.978], [0.9, 7.262, 19.086], [6.167, 8.392, 20.78], [0.913, 8.346, 22.735], [6.166, 0.615, 20.978], [0.915, 0.286, 22.794], [2.743, 8.746, 18.596], [9.663, 4.391, 22.37], [7.428, 8.798, 11.55], [4.27, 7.342, 19.164], [4.654, 4.423, 18.745], [7.916, 1.728, 21.269], [9.661, 5.863, 20.98], [4.478, 3.146, 15.838], [3.81, 6.823, 12.822], [0.126, 4.983, 12.78], [9.385, 8.698, 15.457], [4.986, 3.983, 12.291], [7.962, 10.273, 15.512], [2.853, 3.698, 9.579], [8.43, 0.63, 13.542], [6.195, 7.35, 13.387], [4.663, 9.737, 18.251], [4.31, 6.017, 17.672], [5.918, 3.773, 9.113], [0.98, 8.673, 15.116], [2.401, 3.793, 15.214], [1.137, 1.088, 15.204], [6.821, 4.115, 16.581]]}, "run_times": ["melt and quench of 2 cells with the learned potential PET-MAD, 64 runs (160 atoms): 2,763 to 6,867 s each on 4 vCPUs (AMD EPYC).", "r²SCAN relaxation, 128 runs (160 atoms): 96 to 1,149 s each on 16 vCPUs (AMD EPYC, Intel Xeon).", "HSE06 single point, 4 runs (160 atoms): 396 to 776 s each on 16 vCPUs (AMD EPYC, Intel Xeon)."]}